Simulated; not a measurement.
{"formula": "CsBiPdF6", "space_group": "Cm", "property": "refractive index and optical absorption", "method": {"name": "r²SCAN by independent particles, moved to HSE06's gap, without excitons, local fields, phonons or spin–orbit coupling", "program": "dft", "known_error": "In our tests on 54 crystals with direct gaps over 1.2 eV, it missed the refractive index measured below the gap by 3% on average, while Abbe numbers were about a quarter too high, and absorption near the edge was often only half the measured."}, "notes": ["If p, d or f levels of Bi form a band edge, spin–orbit coupling mixes them, which can brighten a weak or forbidden transition, though not one that parity forbids, and can shrink the spread between polarisations.", "If this gap lies between the filled and the empty d levels of Pd, excitations within that shell can absorb light far below it.", "The onsets share the error of HSE06's gap. We have no test on such crystals, and in our tests on nine compounds of Pd, Pt or Ir without moments, none an oxide, fluoride or chloride, HSE06 missed the measured gap by 0.3 eV on average, either way.", "Coordinates of k are in the reciprocal axes of the conventional cell.", "The remaining notes are on the crystal's structure and ground state.", "In our tests on compounds of Rh, Ir, Pd, Pt or Au with oxygen or a halogen, the gap in r²SCAN was typically 30 to 50% narrower than HSE06's, which may itself be too wide.", "With spin–orbit coupling a gap in r²SCAN is usually too narrow, so it needn't be nearer the real one than the gap without."], "caution": "Some of these results are doubtful; see the notes after them.", "structure": {"cell": {"a": 10.861, "b": 7.318, "c": 4.53, "beta": 91.84}, "sites": [["Cs", "2a", 0, 0, 0], ["Bi", "2a", 0.3611, 0, 0.5167], ["Pd", "2a", 0.6865, 0, 0.4444], ["F", "2a", 0.1707, 0, 0.5209], ["F", "2a", 0.332, 0, 0.0466], ["F", "4b", 0.053, 0.3228, 0.3922], ["F", "4b", 0.3207, 0.313, 0.4963]], "relaxed_in": "r²SCAN", "starting_structure": "a calculated one from the Alexandria database"}, "values": {"refractive_index_at_long_wavelengths": 1.61, "electronic_permittivity": 2.59, "refractive_index_at_589_nm": 1.63, "refractive_index_at_589_nm_by_polarisation": {"along c": 1.59, "along b": 1.65, "along a": 1.66}, "birefringence_at_long_wavelengths": 0.063, "birefringence_at_589_nm": 0.069, "abbe_number": 38, "onset_of_direct_absorption_at_1_per_μm_eV": 3.97, "onset_above_band_gap_eV": 0.55, "onset_of_direct_absorption_at_10_per_μm_eV": 6.5, "direct_absorption_at_589_nm_per_μm": 0, "efficiency_of_an_ideal_solar_cell_0.5_μm_thick_by_direct_absorption_percent": 0.2}, "ground_state": {"method": "r²SCAN", "program": "dft", "energy_above_hull_meV_per_atom": 69, "magnetic_order": "none"}, "notes_on_the_results": {"notes": ["Every transition is moved up by 1.78 eV, which makes the least direct gap 3.60 eV, as in HSE06. The band gap in HSE06 is 3.43 eV, and without phonons nothing is absorbed between the two.", "The transition across r²SCAN's least direct gap, at the zone-boundary point k = (0, 0, 0.5), is weak: its Kane energy 2|p|²/m is 0.01 eV, as a mean over polarisations. No transition at that point up to 3.0 eV higher has a mean Kane energy of 1 eV.", "Direct absorption that is under 1 per μm, but can still matter in a thick piece, begins at the least direct gap of 3.60 eV.", "Some polarisation reaches 1 per μm at 3.82 eV, but from 4.57 to 5.00 eV none does, and only at 6.01 eV do they all. The first polarisation lies along b and the last at 10° from c, 90° apart. In between, the strongest absorption falls back to 0.00 per μm, at 4.81 eV.", "Up to 11 eV, the mean ε₂, smoothed by 0.1 eV, has 5 peaks, of which the lowest in energy and the most prominent are 0.32 at 4.3 eV, 4.3 at 7.7 eV, 2.6 at 8.5 eV and 2.0 at 9.8 eV.", "Spin–orbit coupling, which is left out, narrows the least direct gap by 0.14 eV, and may move the onsets by as much.", "A weaker band lies below the main absorption, and the onset at 1 per μm may be either's.", "The remaining notes are on the crystal's structure and ground state.", "The crystal's relaxation began in space group P1 with 9 atoms in the primitive cell, and ended within 0.03 Å of the higher symmetry of space group Cm."]}, "run_times": {"this_property": ["HSE06 single point with band energies (9 atoms, 48 k-points, bands at 4 k-points): 54 s on 16 vCPUs (Intel Xeon).", "r²SCAN single point with independent-particle optics (9 atoms, 96 k-points, 48-point k-mesh for the optics, 83 bands, k·p interpolation between the k-points): 3.5 min on 4 vCPUs (Intel Xeon).", "r²SCAN single point with independent-particle optics (9 atoms, 96 k-points, 1 k-point for the optics, 20 empty bands): 1.9 min on 4 vCPUs (Intel Xeon).", "Together these used 36 vCPU-minutes."]}}